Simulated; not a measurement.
{"formula": "Tl2Sb2OF10", "space_group": "P2/c", "property": "electric field gradients and quadrupole couplings", "method": {"name": "r²SCAN", "program": "dft", "known_error": "In our tests on 74 crystals, 83 quadrupole couplings of various elements lay typically 10% from the measured ones, and within 25% four times in five, though small ones can be far off."}, "notes": ["The gradients are for atoms at rest. Vzz is the tensor's principal value of largest size. A coupling is the size of eQVzz/h, for the isotope's tabulated quadrupole moment Q (Stone, IAEA, INDC(NDS)-0833, 2021). A site's number counts its element's sites in the structure's order.", "Spin–orbit coupling is left out, which can move the gradients at and beside Tl and Sb. In our tests it moved some heavy elements' by next to nothing, and Bi's in Bi₂Se₃ by over half.", "We haven't compared a gradient at Tl with measurement, so the known error doesn't cover it.", "The remaining notes are on the crystal's structure and ground state.", "The gap of a halide in r²SCAN is typically 25 to 35% too narrow, by our tests."], "caution": "Some of these results are doubtful; see the notes after them.", "values": {"sites": {"Tl": {"Vzz_1e21_V_per_m2": -3.54, "asymmetry": 0.94}, "Sb": {"Vzz_1e21_V_per_m2": -6.7, "asymmetry": 0.36, "Vzz_axis": "along its bonds to F and O", "isotope": "121Sb", "quadrupole_coupling_size_MHz": 87.9, "highest_NQR_line_MHz": 25.7}, "O": {"Vzz_1e21_V_per_m2": 13.0, "asymmetry": 0.53, "isotope": "17O", "quadrupole_coupling_size_MHz": 8.04, "highest_NQR_line_MHz": 2.3}, "F1": {"Vzz_1e21_V_per_m2": 15.1, "asymmetry": 0.07}, "F2": {"Vzz_1e21_V_per_m2": 15.0, "asymmetry": 0.02}, "F3": {"Vzz_1e21_V_per_m2": 15.1, "asymmetry": 0.13}, "F4": {"Vzz_1e21_V_per_m2": 14.7, "asymmetry": 0.13}, "F5": {"Vzz_1e21_V_per_m2": 15.5, "asymmetry": 0.08}}}, "structure": {"cell": {"a": 7.236, "b": 5.117, "c": 13.301, "beta": 100.45}, "sites": [["Tl", "4g", 0.2611, 0.0845, 0.0954], ["Sb", "4g", 0.2133, 0.4791, 0.8373], ["O", "2e", 0, 0.3642, 0.25], ["F", "4g", 0.0784, 0.1743, 0.864], ["F", "4g", 0.1506, 0.363, 0.4568], ["F", "4g", 0.2957, 0.3287, 0.7217], ["F", "4g", 0.3618, 0.221, 0.3204], ["F", "4g", 0.4266, 0.3241, 0.9211]], "relaxed_in": "r²SCAN", "starting_structure": "a guess, made by putting other elements into another crystal's structure, and relaxing or resizing it with learned potentials"}, "ground_state": {"method": "r²SCAN", "program": "dft", "energy_above_hull_meV_per_atom": 0, "magnetic_order": "none"}, "notes_on_the_results": {"notes": ["By Löwdin's projections, Sb's p orbital along the axis of Vzz holds 0.53 electrons, and the two across it 0.49 each on average. These counts move charge from anions to cations, so they compare only between sites with like neighbours, and to about 0.03 electron. In our tests an imbalance of under 0.2 electron followed the gradient poorly.", "Where the asymmetry is near 1, Vzz's sign and axis say little."]}, "run_times": {"this_property": ["r²SCAN single point with electric field gradients (30 atoms, 80 k-points): 12 s on 16 vCPUs (Intel Xeon).", "r²SCAN single point (30 atoms, 80 k-points): 22 s on 16 vCPUs (Intel Xeon).", "Together these used 9.1 vCPU-minutes."]}}